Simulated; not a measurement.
{"formula": "BaY2ZnO5", "space_group": "Pnma", "property": "infrared spectrum", "method": {"name": "r²SCAN, from the harmonic vibrations at Γ and the Born charges", "program": "dft", "known_error": "In our tests of r²SCAN on 200 measured infrared and Raman lines of 41 crystals, half of the frequencies were within 1.6% and nine in ten within 7%, soft ones worst, but no intensity was compared with a measurement."}, "notes": ["By symmetry, the optical modes are 16Ag + 11B1g + 16B2g + 11B3g, seen in Raman spectra alone; 15B1u + 10B2u + 15B3u, seen in infrared spectra alone; and 11Au, seen in neither.", "Only a few kinds of bond are examined in naming a mode's motion, so it may also stretch others.", "The lines are at their harmonic, transverse frequencies. Stability away from Γ wasn't calculated. Intensities are areas, averaged over directions and for a mole of the formula as it's written. A relative one has the largest as 100, and is null where symmetry forbids the line. Brackets give the direction of the field that is absorbed. Only the main shares of the kinetic energy are given.", "The remaining notes are on the crystal's structure and ground state.", "The gap in r²SCAN is typically 20 to 30% too narrow, by our tests."], "values": {"infrared_active_lines": 40, "strongest_line_cm-1": 305, "its_intensity_km_per_mol": 1407, "total_intensity_km_per_mol": 6948, "highest_polar_longitudinal_frequency_cm-1": 603, "lines": [{"frequency_cm-1": 59, "symmetry": "B3g", "relative_intensity": null, "raman_active": true, "kinetic_energy": "Y 34%, Ba 29%, O 25%"}, {"frequency_cm-1": 65, "symmetry": "Ag", "relative_intensity": null, "raman_active": true, "kinetic_energy": "Ba 72%, Y 18%"}, {"frequency_cm-1": 67, "symmetry": "Au", "relative_intensity": null, "raman_active": false, "kinetic_energy": "Ba 42%, Y 33%"}, {"frequency_cm-1": 75, "symmetry": "B3u (∥ a)", "relative_intensity": 0, "raman_active": false, "kinetic_energy": "Ba 84%"}, {"frequency_cm-1": 77, "symmetry": "B2g", "relative_intensity": null, "raman_active": true, "kinetic_energy": "Ba 94%"}, {"frequency_cm-1": 91, "symmetry": "Au", "relative_intensity": null, "raman_active": false, "kinetic_energy": "Ba 51%, Y 30%"}, {"frequency_cm-1": 92, "symmetry": "Ag", "relative_intensity": null, "raman_active": true, "kinetic_energy": "Ba 80%, Zn 18%"}, {"frequency_cm-1": 96, "symmetry": "B3u (∥ a)", "relative_intensity": 3, "raman_active": false, "kinetic_energy": "Ba 62%, Y 29%"}, {"frequency_cm-1": 97, "symmetry": "B1u (∥ c)", "relative_intensity": 2, "raman_active": false, "kinetic_energy": "Ba 87%"}, {"frequency_cm-1": 98, "symmetry": "B1g", "relative_intensity": null, "raman_active": true, "kinetic_energy": "Ba 87%"}, {"frequency_cm-1": 100, "symmetry": "B2u (∥ b)", "relative_intensity": 8, "raman_active": false, "kinetic_energy": "Ba 50%, O 36%"}, {"frequency_cm-1": 100, "symmetry": "B1u (∥ c)", "relative_intensity": 7, "raman_active": false, "kinetic_energy": "Ba 72%"}, {"frequency_cm-1": 107, "symmetry": "B1g", "relative_intensity": null, "raman_active": true, "kinetic_energy": "Zn 46%, O 40%", "motion": "shifts ZnO₅ groups"}, {"frequency_cm-1": 107, "symmetry": "B2g", "relative_intensity": null, "raman_active": true, "kinetic_energy": "Ba 90%"}, {"frequency_cm-1": 115, "symmetry": "B3g", "relative_intensity": null, "raman_active": true, "kinetic_energy": "Ba 54%, O 38%"}, {"frequency_cm-1": 117, "symmetry": "Au", "relative_intensity": null, "raman_active": false, "kinetic_energy": "O 73%, Zn 21%"}, {"frequency_cm-1": 118, "symmetry": "Ag", "relative_intensity": null, "raman_active": true, "kinetic_energy": "Y 41%, Ba 25%, Zn 18%"}, {"frequency_cm-1": 123, "symmetry": "B2u (∥ b)", "relative_intensity": 0, "raman_active": false, "kinetic_energy": "O 68%, Ba 20%"}, {"frequency_cm-1": 124, "symmetry": "B1g", "relative_intensity": null, "raman_active": true, "kinetic_energy": "O 50%, Y 36%"}, {"frequency_cm-1": 135, "symmetry": "B3u (∥ a)", "relative_intensity": 0, "raman_active": false, "kinetic_energy": "Y 57%, Zn 27%"}, {"frequency_cm-1": 138, "symmetry": "B3g", "relative_intensity": null, "raman_active": true, "kinetic_energy": "O 65%"}, {"frequency_cm-1": 146, "symmetry": "B2g", "relative_intensity": null, "raman_active": true, "kinetic_energy": "Zn 52%, Y 38%"}, {"frequency_cm-1": 148, "symmetry": "Ag", "relative_intensity": null, "raman_active": true, "kinetic_energy": "Y 79%"}, {"frequency_cm-1": 165, "symmetry": "B2g", "relative_intensity": null, "raman_active": true, "kinetic_energy": "Y 63%, Zn 29%"}, {"frequency_cm-1": 165, "symmetry": "B3u (∥ a)", "relative_intensity": 6, "raman_active": false, "kinetic_energy": "Zn 60%, Y 18%, Ba 17%"}, {"frequency_cm-1": 167, "symmetry": "B1u (∥ c)", "relative_intensity": 2, "raman_active": false, "kinetic_energy": "Zn 78%", "motion": "shifts ZnO₅ groups"}, {"frequency_cm-1": 170, "symmetry": "Au", "relative_intensity": null, "raman_active": false, "kinetic_energy": "Y 50%, O 30%, Zn 18%"}, {"frequency_cm-1": 172, "symmetry": "B2g", "relative_intensity": null, "raman_active": true, "kinetic_energy": "Y 73%"}, {"frequency_cm-1": 172, "symmetry": "B3g", "relative_intensity": null, "raman_active": true, "kinetic_energy": "Zn 52%, O 38%"}, {"frequency_cm-1": 172, "symmetry": "Ag", "relative_intensity": null, "raman_active": true, "kinetic_energy": "Y 58%, Zn 31%"}, {"frequency_cm-1": 175, "symmetry": "B1u (∥ c)", "relative_intensity": 0, "raman_active": false, "kinetic_energy": "Y 88%"}, {"frequency_cm-1": 176, "symmetry": "B2u (∥ b)", "relative_intensity": 0, "raman_active": false, "kinetic_energy": "Y 86%"}, {"frequency_cm-1": 177, "symmetry": "B2g", "relative_intensity": null, "raman_active": true, "kinetic_energy": "Y 58%, Zn 28%"}, {"frequency_cm-1": 186, "symmetry": "B1g", "relative_intensity": null, "raman_active": true, "kinetic_energy": "Y 63%, Zn 20%, O 17%"}, {"frequency_cm-1": 188, "symmetry": "B1u (∥ c)", "relative_intensity": 2, "raman_active": false, "kinetic_energy": "Y 82%"}, {"frequency_cm-1": 192, "symmetry": "B2u (∥ b)", "relative_intensity": 0, "raman_active": false, "kinetic_energy": "Zn 69%, Y 21%"}, {"frequency_cm-1": 196, "symmetry": "B1u (∥ c)", "relative_intensity": 0, "raman_active": false, "kinetic_energy": "Y 73%, Zn 19%"}, {"frequency_cm-1": 202, "symmetry": "B3g", "relative_intensity": null, "raman_active": true, "kinetic_energy": "O 50%, Y 42%"}, {"frequency_cm-1": 203, "symmetry": "Ag", "relative_intensity": null, "raman_active": true, "kinetic_energy": "Y 59%, Zn 29%"}, {"frequency_cm-1": 207, "symmetry": "B3u (∥ a)", "relative_intensity": 0, "raman_active": false, "kinetic_energy": "Y 58%, Zn 22%, O 18%"}, {"frequency_cm-1": 212, "symmetry": "B1g", "relative_intensity": null, "raman_active": true, "kinetic_energy": "O 78%, Y 18%"}, {"frequency_cm-1": 215, "symmetry": "B3g", "relative_intensity": null, "raman_active": true, "kinetic_energy": "Y 67%, O 26%"}, {"frequency_cm-1": 216, "symmetry": "Au", "relative_intensity": null, "raman_active": false, "kinetic_energy": "O 90%"}, {"frequency_cm-1": 219, "symmetry": "B2u (∥ b)", "relative_intensity": 38, "raman_active": false, "kinetic_energy": "O 92%"}, {"frequency_cm-1": 220, "symmetry": "Ag", "relative_intensity": null, "raman_active": true, "kinetic_energy": "Y 57%, Zn 37%"}, {"frequency_cm-1": 224, "symmetry": "Au", "relative_intensity": null, "raman_active": false, "kinetic_energy": "O 53%, Y 25%, Zn 22%"}, {"frequency_cm-1": 226, "symmetry": "B3u (∥ a)", "relative_intensity": 21, "raman_active": false, "kinetic_energy": "Y 54%, O 26%, Zn 21%"}, {"frequency_cm-1": 230, "symmetry": "B2g", "relative_intensity": null, "raman_active": true, "kinetic_energy": "Y 62%, Zn 19%, O 18%"}, {"frequency_cm-1": 260, "symmetry": "B2g", "relative_intensity": null, "raman_active": true, "kinetic_energy": "O 35%, Y 32%, Zn 31%"}, {"frequency_cm-1": 268, "symmetry": "B1u (∥ c)", "relative_intensity": 15, "raman_active": false, "kinetic_energy": "O 79%", "motion": "bends ZnO₅ groups"}, {"frequency_cm-1": 269, "symmetry": "Ag", "relative_intensity": null, "raman_active": true, "kinetic_energy": "O 77%", "motion": "bends ZnO₅ groups"}, {"frequency_cm-1": 270, "symmetry": "B2u (∥ b)", "relative_intensity": 20, "raman_active": false, "kinetic_energy": "O 95%", "motion": "bends ZnO₅ groups"}, {"frequency_cm-1": 274, "symmetry": "B3u (∥ a)", "relative_intensity": 1, "raman_active": false, "kinetic_energy": "Y 64%, Zn 18%, O 17%"}, {"frequency_cm-1": 274, "symmetry": "B2u (∥ b)", "relative_intensity": 32, "raman_active": false, "kinetic_energy": "O 80%, Y 18%", "motion": "stretches Y–O"}, {"frequency_cm-1": 276, "symmetry": "B2g", "relative_intensity": null, "raman_active": true, "kinetic_energy": "O 47%, Y 44%"}, {"frequency_cm-1": 279, "symmetry": "B1g", "relative_intensity": null, "raman_active": true, "kinetic_energy": "O 64%, Y 25%"}, {"frequency_cm-1": 281, "symmetry": "Au", "relative_intensity": null, "raman_active": false, "kinetic_energy": "O 49%, Y 36%"}, {"frequency_cm-1": 284, "symmetry": "Ag", "relative_intensity": null, "raman_active": true, "kinetic_energy": "O 56%, Y 23%, Zn 21%"}, {"frequency_cm-1": 284, "symmetry": "B1u (∥ c)", "relative_intensity": 10, "raman_active": false, "kinetic_energy": "Zn 43%, O 36%, Y 22%"}, {"frequency_cm-1": 286, "symmetry": "B1g", "relative_intensity": null, "raman_active": true, "kinetic_energy": "O 86%", "motion": "stretches Y–O"}, {"frequency_cm-1": 287, "symmetry": "B3g", "relative_intensity": null, "raman_active": true, "kinetic_energy": "O 79%, Y 20%", "motion": "stretches Y–O"}, {"frequency_cm-1": 288, "symmetry": "B3u (∥ a)", "relative_intensity": 58, "raman_active": false, "kinetic_energy": "O 57%, Y 32%", "motion": "stretches Y–O"}, {"frequency_cm-1": 291, "symmetry": "Ag", "relative_intensity": null, "raman_active": true, "kinetic_energy": "O 53%, Y 43%", "motion": "stretches Y–O"}, {"frequency_cm-1": 302, "symmetry": "Au", "relative_intensity": null, "raman_active": false, "kinetic_energy": "O 86%", "motion": "stretches Y–O"}, {"frequency_cm-1": 304, "symmetry": "B3g", "relative_intensity": null, "raman_active": true, "kinetic_energy": "O 85%", "motion": "bends ZnO₅ groups"}, {"frequency_cm-1": 305, "symmetry": "B1u (∥ c)", "relative_intensity": 100, "raman_active": false, "kinetic_energy": "O 55%, Y 43%", "motion": "stretches Y–O"}, {"frequency_cm-1": 321, "symmetry": "B1g", "relative_intensity": null, "raman_active": true, "kinetic_energy": "O 63%, Y 33%"}, {"frequency_cm-1": 327, "symmetry": "B3u (∥ a)", "relative_intensity": 68, "raman_active": false, "kinetic_energy": "O 74%, Y 20%", "motion": "stretches Y–O"}, {"frequency_cm-1": 338, "symmetry": "Au", "relative_intensity": null, "raman_active": false, "kinetic_energy": "O 100%", "motion": "stretches Y–O"}, {"frequency_cm-1": 342, "symmetry": "B1g", "relative_intensity": null, "raman_active": true, "kinetic_energy": "O 98%", "motion": "stretches Y–O"}, {"frequency_cm-1": 343, "symmetry": "B2u (∥ b)", "relative_intensity": 52, "raman_active": false, "kinetic_energy": "O 90%", "motion": "stretches Zn–O antisymmetrically"}, {"frequency_cm-1": 346, "symmetry": "B3u (∥ a)", "relative_intensity": 4, "raman_active": false, "kinetic_energy": "O 75%", "motion": "stretches Y–O"}, {"frequency_cm-1": 346, "symmetry": "B3g", "relative_intensity": null, "raman_active": true, "kinetic_energy": "O 96%", "motion": "stretches Zn–O antisymmetrically"}, {"frequency_cm-1": 351, "symmetry": "Ag", "relative_intensity": null, "raman_active": true, "kinetic_energy": "O 95%", "motion": "stretches Y–O"}, {"frequency_cm-1": 353, "symmetry": "B1u (∥ c)", "relative_intensity": 0, "raman_active": false, "kinetic_energy": "O 95%", "motion": "stretches Y–O"}, {"frequency_cm-1": 354, "symmetry": "B2g", "relative_intensity": null, "raman_active": true, "kinetic_energy": "O 98%", "motion": "bends ZnO₅ groups"}, {"frequency_cm-1": 376, "symmetry": "B2u (∥ b)", "relative_intensity": 9, "raman_active": false, "kinetic_energy": "O 100%", "motion": "bends ZnO₅ groups"}, {"frequency_cm-1": 377, "symmetry": "Au", "relative_intensity": null, "raman_active": false, "kinetic_energy": "O 99%", "motion": "stretches Y–O"}, {"frequency_cm-1": 382, "symmetry": "B1g", "relative_intensity": null, "raman_active": true, "kinetic_energy": "O 99%", "motion": "bends ZnO₅ groups"}, {"frequency_cm-1": 383, "symmetry": "B3g", "relative_intensity": null, "raman_active": true, "kinetic_energy": "O 100%", "motion": "bends ZnO₅ groups"}, {"frequency_cm-1": 392, "symmetry": "B3u (∥ a)", "relative_intensity": 2, "raman_active": false, "kinetic_energy": "O 97%", "motion": "bends ZnO₅ groups"}, {"frequency_cm-1": 397, "symmetry": "B1u (∥ c)", "relative_intensity": 0, "raman_active": false, "kinetic_energy": "O 97%", "motion": "stretches Y–O"}, {"frequency_cm-1": 412, "symmetry": "Ag", "relative_intensity": null, "raman_active": true, "kinetic_energy": "O 98%", "motion": "bends ZnO₅ groups"}, {"frequency_cm-1": 425, "symmetry": "Au", "relative_intensity": null, "raman_active": false, "kinetic_energy": "O 98%", "motion": "stretches Zn–O antisymmetrically"}, {"frequency_cm-1": 427, "symmetry": "B2g", "relative_intensity": null, "raman_active": true, "kinetic_energy": "O 92%", "motion": "bends ZnO₅ groups"}, {"frequency_cm-1": 428, "symmetry": "B2u (∥ b)", "relative_intensity": 9, "raman_active": false, "kinetic_energy": "O 99%", "motion": "stretches Y–O"}, {"frequency_cm-1": 448, "symmetry": "Ag", "relative_intensity": null, "raman_active": true, "kinetic_energy": "O 96%", "motion": "stretches Zn–O antisymmetrically"}, {"frequency_cm-1": 453, "symmetry": "B1u (∥ c)", "relative_intensity": 12, "raman_active": false, "kinetic_energy": "O 97%", "motion": "stretches Y–O"}, {"frequency_cm-1": 454, "symmetry": "B2g", "relative_intensity": null, "raman_active": true, "kinetic_energy": "O 95%", "motion": "bends ZnO₅ groups"}, {"frequency_cm-1": 460, "symmetry": "B1g", "relative_intensity": null, "raman_active": true, "kinetic_energy": "O 98%", "motion": "stretches Zn–O antisymmetrically"}, {"frequency_cm-1": 467, "symmetry": "Ag", "relative_intensity": null, "raman_active": true, "kinetic_energy": "O 95%", "motion": "bends ZnO₅ groups"}, {"frequency_cm-1": 470, "symmetry": "B3g", "relative_intensity": null, "raman_active": true, "kinetic_energy": "O 98%", "motion": "stretches Zn–O antisymmetrically"}, {"frequency_cm-1": 482, "symmetry": "B3u (∥ a)", "relative_intensity": 2, "raman_active": false, "kinetic_energy": "O 98%", "motion": "stretches Y–O"}, {"frequency_cm-1": 497, "symmetry": "B2g", "relative_intensity": null, "raman_active": true, "kinetic_energy": "O 94%", "motion": "stretches Zn–O antisymmetrically"}, {"frequency_cm-1": 505, "symmetry": "B1u (∥ c)", "relative_intensity": 0, "raman_active": false, "kinetic_energy": "O 94%", "motion": "bends ZnO₅ groups"}, {"frequency_cm-1": 516, "symmetry": "Ag", "relative_intensity": null, "raman_active": true, "kinetic_energy": "O 96%", "motion": "stretches Zn–O antisymmetrically"}, {"frequency_cm-1": 539, "symmetry": "B2g", "relative_intensity": null, "raman_active": true, "kinetic_energy": "O 90%", "motion": "stretches Y–O"}, {"frequency_cm-1": 544, "symmetry": "B3u (∥ a)", "relative_intensity": 0, "raman_active": false, "kinetic_energy": "O 96%", "motion": "stretches Zn–O"}, {"frequency_cm-1": 557, "symmetry": "B3u (∥ a)", "relative_intensity": 0, "raman_active": false, "kinetic_energy": "O 98%", "motion": "bends ZnO₅ groups"}, {"frequency_cm-1": 570, "symmetry": "B2g", "relative_intensity": null, "raman_active": true, "kinetic_energy": "O 98%", "motion": "bends ZnO₅ groups"}, {"frequency_cm-1": 579, "symmetry": "B1u (∥ c)", "relative_intensity": 4, "raman_active": false, "kinetic_energy": "O 97%", "motion": "stretches Zn–O"}, {"frequency_cm-1": 588, "symmetry": "B2g", "relative_intensity": null, "raman_active": true, "kinetic_energy": "O 96%", "motion": "stretches Zn–O"}, {"frequency_cm-1": 589, "symmetry": "B1u (∥ c)", "relative_intensity": 0, "raman_active": false, "kinetic_energy": "O 94%", "motion": "stretches Zn–O"}, {"frequency_cm-1": 598, "symmetry": "B3u (∥ a)", "relative_intensity": 0, "raman_active": false, "kinetic_energy": "O 99%", "motion": "stretches Zn–O"}, {"frequency_cm-1": 602, "symmetry": "Ag", "relative_intensity": null, "raman_active": true, "kinetic_energy": "O 99%", "motion": "stretches Zn–O symmetrically"}]}, "structure": {"cell": {"a": 12.328, "b": 5.71, "c": 7.073}, "sites": [["Ba", "4c", 0.1004, 0.25, 0.0769], ["Y", "4c", 0.2079, 0.25, 0.6198], ["Y", "4c", 0.4255, 0.25, 0.8994], ["Zn", "4c", 0.3497, 0.25, 0.3087], ["O", "4c", 0.3993, 0.25, 0.5738], ["O", "8d", 0.0657, 0.5029, 0.6659], ["O", "8d", 0.2249, 0.4984, 0.358]], "relaxed_in": "r²SCAN", "starting_structure": "a measured one from the Crystallography Open Database"}, "ground_state": {"method": "r²SCAN", "program": "dft", "energy_above_hull_meV_per_atom": 1, "magnetic_order": "none"}, "notes_on_the_results": {"notes": ["The Born charges, as means over directions and each element's atoms, are 2.77 for Ba, 3.74 for Y, 2.08 for Zn and −2.46 for O. A line's dipole needn't follow from the mean Born charges, since their principal values run from −3.00 to −1.94 for O."]}, "run_times": {"this_property": ["r²SCAN DFPT Γ-point phonons, permittivity and Born charges with their ground state (36 atoms, 24 k-points, further k-points of its own for the field's response): 3.0 min on 16 vCPUs (AMD EPYC)."]}}